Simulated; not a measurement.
{"formula": "CaPdIrO6", "space_group": "P-31c", "property": "altermagnetism and spin splitting", "method": {"name": "r²SCAN", "program": "dft", "known_error": "Its classing of a given order agreed with a second analysis for all 137 antiferromagnets in our tests, so it is as sure as the calculated order and structure."}, "notes": ["The values leave out spin–orbit coupling.", "The remaining notes are on the crystal's structure and ground state.", "The magnetic orders were compared without spin–orbit coupling, which is strong on Ir, and can change which is lowest.", "r²SCAN can choose the wrong magnetic order, or give one to a crystal that really has none."], "caution": "The crystal's structure or ground state is in some doubt; see the notes after the results.", "structure": {"cell": {"a": 5.168, "c": 9.963}, "sites": [["Ca", "2b", 0, 0, 0], ["Pd", "2c", "1/3", "2/3", 0.25], ["Ir", "2d", "2/3", "1/3", 0.25], ["O", "12i", 0.0092, 0.3691, 0.6434]], "relaxed_in": "r²SCAN", "starting_structure": "a calculated one from the Alexandria database"}, "values": {"is_altermagnet": false, "largest_spin_moment_within_a_sphere_μB": 1.05}, "ground_state": {"method": "r²SCAN", "program": "dft", "energy_above_hull_meV_per_atom": 14, "magnetic_order": "antiferromagnetic"}, "notes_on_the_results": {"notes": ["In the calculated order, spins are parallel out to 5.17 Å, and opposed in all of the Ir–Ir pairs at 5.81 Å and in all at 7.77 Å. The real crystal's pattern can be another.", "It isn't an altermagnet, since an inversion takes one spin's atoms to the other's, which makes the two spins' bands the same at every k-point. None of the orders that were searched is one.", "The remaining notes are on the crystal's structure and ground state.", "Without a U, the gap in r²SCAN of a compound with moments on an open d shell can be several times too narrow."]}}